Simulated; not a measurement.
{"formula": "Li2TaVS4", "space_group": "P-6m2", "property": "band gap", "method": {"name": "HSE06, without phonons or spin–orbit coupling", "program": "dft", "known_error": "In our tests on 44 magnetic insulators of 3d metals, HSE06 missed the measured gap, mostly an edge of absorption, by 0.7 eV on average, and was usually too wide."}, "notes": ["Whether the gap is direct is judged in the zone of the magnetic cell, which is 4 times as large as the crystal's primitive cell and folds its bands.", "HSE06 can open a false gap in a magnetic chalcogenide, pnictide or intermetallic compound of V, Cr, Fe, Co or Ni that is really a metal, or make a real gap far too wide: in one of our tests three times the measured one.", "HSE06 with spin–orbit coupling isn't set up here for magnets.", "Spin–orbit coupling, which is left out, may change this gap.", "The remaining notes are on the crystal's structure and ground state.", "A non-collinear magnetic order, of which none was calculated, may be lower.", "r²SCAN can give a metal moments that are too large, or that the real one lacks, and can choose the wrong order."], "caution": "The crystal's structure or ground state is in some doubt; see the notes after the results.", "structure": {"cell": {"a": 3.333, "c": 12.767}, "sites": [["Li", "2g", 0, 0, 0.2539], ["Ta", "1a", 0, 0, 0], ["V", "1b", 0, 0, 0.5], ["S", "2h", "1/3", "2/3", 0.1234], ["S", "2i", "2/3", "1/3", 0.3853]], "relaxed_in": "r²SCAN", "starting_structure": "a calculated one from the Open Quantum Materials Database"}, "values": {"band_gap_eV": 0.19, "gap_type": "indirect", "least_direct_gap_eV": 0.32, "band_gap_with_spin_orbit_eV": null}, "ground_state": {"method": "r²SCAN", "program": "dft", "energy_above_hull_meV_per_atom": 18, "band_gap_eV": 0.0, "band_gap_with_spin_orbit_eV": 0.0, "magnetic_order": "antiferromagnetic"}, "notes_on_the_results": {"notes": ["The remaining notes are on the crystal's structure and ground state.", "In its magnetic order, a distortion shifts atoms by up to 0.01 Å, which is averaged out in the structure that is given.", "The ground state's bands, in r²SCAN, touch or overlap only slightly, and that functional can close a real gap."]}, "run_times": {"this_property": ["HSE06 single point with band energies, 3 runs (32 atoms, 32 k-points, spin-polarised): from 3.1 min (bands at 2 k-points) to 5.0 min (bands at 5 k-points) on 32 vCPUs (Intel Xeon), summing to 12 min.", "PBEsol+U single point, 4 runs (32 atoms, 8 k-points, spin-polarised): 18 to 25 s each on 4 vCPUs (Intel Xeon), summing to 86 s.", "PBEsol+U search for the lowest filling of the orbitals (32 atoms, 8 k-points, spin-polarised, light settings): 3.1 min on 4 vCPUs (Intel Xeon).", "Together these used 6.7 vCPU-hours."]}}